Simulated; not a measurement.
{"formula": "Sr2Pb(OH)8", "space_group": "P2_1/c", "property": "electric field gradients and quadrupole couplings", "method": {"name": "r²SCAN", "program": "dft", "known_error": "In our tests on 74 crystals, 83 quadrupole couplings of various elements lay typically 10% from the measured ones, and within 25% four times in five, though small ones can be far off."}, "notes": ["The gradients are for atoms at rest. Vzz is the tensor's principal value of largest size. A coupling is the size of eQVzz/h, for the isotope's tabulated quadrupole moment Q (Stone, IAEA, INDC(NDS)-0833, 2021). A site's number counts its element's sites in the structure's order.", "Spin–orbit coupling is left out, which can move the gradients at and beside Pb. In our tests it moved some heavy elements' by next to nothing, and Bi's in Bi₂Se₃ by over half.", "We haven't compared a gradient at Pb with measurement, so the known error doesn't cover it.", "Our tests had no ²H. Where water or a CH₃, NH₃ or NH₄ group turns, a measured coupling is an average, and can be far smaller.", "The remaining notes are on the crystal's structure and ground state.", "The gap in r²SCAN is typically 20 to 30% too narrow, by our tests."], "caution": "Some of these results are doubtful; see the notes after them.", "values": {"sites": {"Sr": {"Vzz_1e21_V_per_m2": -5.2, "asymmetry": 0.16, "isotope": "87Sr", "quadrupole_coupling_size_MHz": 38.4, "highest_NQR_line_MHz": 6.38}, "Pb": {"Vzz_1e21_V_per_m2": 11.1, "asymmetry": 0.84}, "O1": {"Vzz_1e21_V_per_m2": -10.2, "asymmetry": 0.99, "isotope": "17O", "quadrupole_coupling_size_MHz": 6.34, "highest_NQR_line_MHz": 1.68}, "O2": {"Vzz_1e21_V_per_m2": -9.7, "asymmetry": 0.61, "Vzz_axis": "at 89° to the line to its nearest atom, an H", "isotope": "17O", "quadrupole_coupling_size_MHz": 6.01, "highest_NQR_line_MHz": 1.7}, "O3": {"Vzz_1e21_V_per_m2": 10.8, "asymmetry": 0.92, "Vzz_axis": "at 13° to the line to its nearest atom, an H", "isotope": "17O", "quadrupole_coupling_size_MHz": 6.7, "highest_NQR_line_MHz": 1.8}, "O4": {"Vzz_1e21_V_per_m2": 13.2, "asymmetry": 0.11, "Vzz_axis": "towards a neighbouring H", "isotope": "17O", "quadrupole_coupling_size_MHz": 8.2, "highest_NQR_line_MHz": 2.45}, "H1": {"Vzz_1e21_V_per_m2": 3.81, "asymmetry": 0.05, "isotope": "2H", "quadrupole_coupling_size_MHz": 0.263, "highest_NQR_line_MHz": 0.201}, "H2": {"Vzz_1e21_V_per_m2": 2.68, "asymmetry": 0.09, "isotope": "2H", "quadrupole_coupling_size_MHz": 0.185, "highest_NQR_line_MHz": 0.143}, "H3": {"Vzz_1e21_V_per_m2": 4.45, "asymmetry": 0.02, "isotope": "2H", "quadrupole_coupling_size_MHz": 0.307, "highest_NQR_line_MHz": 0.232}, "H4": {"Vzz_1e21_V_per_m2": 4.0, "asymmetry": 0.06, "isotope": "2H", "quadrupole_coupling_size_MHz": 0.276, "highest_NQR_line_MHz": 0.211}}}, "structure": {"cell": {"a": 6.054, "b": 11.172, "c": 6.165, "beta": 112.5}, "sites": [["Sr", "4e", 0.2785, 0.1303, 0.6039], ["Pb", "2a", 0, 0, 0], ["O", "4e", 0.024, 0.1791, 0.8635], ["O", "4e", 0.1199, 0.5617, 0.2319], ["O", "4e", 0.3652, 0.0297, 0.2487], ["O", "4e", 0.4407, 0.7245, 0.4699], ["H", "4e", 0.1361, 0.7046, 0.7388], ["H", "4e", 0.2396, 0.6242, 0.3181], ["H", "4e", 0.3601, 0.7427, 0.0647], ["H", "4e", 0.4295, 0.0871, 0.17]], "relaxed_in": "r²SCAN", "starting_structure": "a guess, made by putting other elements into another crystal's structure, and relaxing or resizing it with learned potentials"}, "ground_state": {"method": "r²SCAN", "program": "dft", "energy_above_hull_meV_per_atom": 0, "magnetic_order": "none"}, "notes_on_the_results": {"notes": ["By Löwdin's projections, O1's p orbital along the axis of Vzz holds 1.86 electrons, and the two across it 1.59 each on average; O3's p orbital along the axis of Vzz holds 1.49 electrons, and the two across it 1.77 each on average; O4's p orbital along the axis of Vzz holds 1.48 electrons, and the two across it 1.80 each on average. These counts move charge from anions to cations, so they compare only between sites with like neighbours, and to about 0.03 electron. In our tests such counts followed large changes of a gradient, but not always those of about 10%.", "Where the asymmetry is near 1, Vzz's sign and axis say little."]}, "run_times": {"this_property": ["r²SCAN single point with electric field gradients (38 atoms, 108 k-points): 9 s on 16 vCPUs (AMD EPYC).", "r²SCAN single point (38 atoms, 108 k-points): 24 s on 16 vCPUs (Intel Xeon).", "Together these used 8.8 vCPU-minutes."]}}